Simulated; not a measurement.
{"series": "Capture at the (-1/-2) level of C_As in zinc-blende GaAs, alone and with a neighbouring defect", "what_changes": "the neighbour", "about": "These values are gathered from the members' own records, and the series may have further members that aren't given here. A pair of members is compared in the methods that have both. The methods disagree on it if two put it in opposite orders, each by more than any stated margin, and it's otherwise too close to tell if one is within that margin. Signs are counted likewise. A percentage is null where the mean size is within the margin. Agreement between methods doesn't show that they're right.", "quantities": [{"quantity": "the level above the valence band, in eV", "methods_and_checks": ["DFT, in supercells of 120 to 224 sites, with the screened hybrid HSE06, r²SCAN with 1/ε∞ of exact exchange (DD-r²SCAN), the middle-range hybrid HISS and plain r²SCAN. Each has its own band edges and its own curves, along the line between the two charges' minima. A small v is a vacancy. HSE06's levels passed their lab check, missing 55 measured ones, mostly in Si, Ge and GaN, by 0.13 eV on average (10% of the gap), while HISS's and r²SCAN's failed it. HSE06's differences within a host missed by 0.14 eV, nearly their own mean size, its only three in oxides were about 0.4 eV too shallow, and no gate oxide or silicon nitride was checked."], "members": [{"member": "C_As–v_As", "note": "-1 is never the stable charge. Its own record has further notes.", "HSE06": 1.13, "DD-r²SCAN": 1.18, "HISS": 1.45, "r²SCAN": 0.93}, {"member": "C_As–v_Ga", "note": "Its own record has further notes.", "HSE06": 0.35}, {"member": "C_As–Cu_Ga", "note": "Its own record has further notes.", "DD-r²SCAN": 0.47}, {"member": "C_As–Ga_As", "note": "Its own record has further notes.", "HSE06": 0.83, "DD-r²SCAN": 0.75, "HISS": 1.03}]}, {"quantity": "the mean of the two charges' relaxation energies, in eV", "methods_and_checks": ["DFT, in supercells of 120 to 224 sites, with the screened hybrid HSE06, r²SCAN with 1/ε∞ of exact exchange (DD-r²SCAN), the middle-range hybrid HISS and plain r²SCAN. Each has its own band edges and its own curves, along the line between the two charges' minima. A small v is a vacancy. These missed their lab check: 20 in HSE06, mostly in GaN, were too large by 0.17 eV on average (53% of their mean), as an offset and not a factor, though changes within a host were good to 28%."], "members": [{"member": "C_As–v_As", "note": "-1 is never the stable charge. Its own record has further notes."}, {"member": "C_As–v_Ga", "note": "Its own record has further notes. HSE06's, DD-r²SCAN's and HISS's rest on an extended curve. In HSE06, DD-r²SCAN and HISS C_As–v_Ga(-2) changes its electronic state on the way to the conduction band, probably as its remaining hole hops to the carrier's atom."}, {"member": "C_As–Cu_Ga", "note": "Its own record has further notes."}, {"member": "C_As–Ga_As", "note": "Its own record has further notes."}]}, {"quantity": "the classical barrier to capturing an electron, in eV, where the level is in the gap and the curves give one under 2.5", "methods_and_checks": ["DFT, in supercells of 120 to 224 sites, with the screened hybrid HSE06, r²SCAN with 1/ε∞ of exact exchange (DD-r²SCAN), the middle-range hybrid HISS and plain r²SCAN. Each has its own band edges and its own curves, along the line between the two charges' minima. A small v is a vacancy. These missed their lab check: half of 16 in HSE06 were 0.12 to 2.3 eV where the measured activation energy is under 0.09, so a high one doesn't show that the real capture is slow."], "members": [{"member": "C_As–v_As", "note": "-1 is never the stable charge. Its own record has further notes.", "HSE06": 0.07, "HISS": 0.05}, {"member": "C_As–v_Ga", "note": "Its own record has further notes. HSE06's is 0.4 to 1.2, by whether the extension is straight or follows the carrier's eigenvalue, whose 0.4 is usually the nearer. In HSE06 C_As–v_Ga(-2) changes its electronic state on the way to the conduction band, probably as its remaining hole hops to the carrier's atom."}, {"member": "C_As–Cu_Ga", "note": "Its own record has further notes. HSE06's is not found, as the level stops moving. DD-r²SCAN's and r²SCAN's rest on an extended curve."}, {"member": "C_As–Ga_As", "note": "Its own record has further notes. DD-r²SCAN's and HISS's rest on an extended curve.", "HSE06": 0.0, "DD-r²SCAN": 0.0, "HISS": 0.0, "r²SCAN": 0.04}]}, {"quantity": "the classical barrier to capturing a hole, in eV, where the level is in the gap and the curves give one under 2.5", "methods_and_checks": ["DFT, in supercells of 120 to 224 sites, with the screened hybrid HSE06, r²SCAN with 1/ε∞ of exact exchange (DD-r²SCAN), the middle-range hybrid HISS and plain r²SCAN. Each has its own band edges and its own curves, along the line between the two charges' minima. A small v is a vacancy. These missed their lab check: half of 16 in HSE06 were 0.12 to 2.3 eV where the measured activation energy is under 0.09, so a high one doesn't show that the real capture is slow."], "members": [{"member": "C_As–v_As", "note": "-1 is never the stable charge. Its own record has further notes. HSE06's is 0.3 to 0.6, by where the extension begins."}, {"member": "C_As–v_Ga", "note": "Its own record has further notes. HSE06's, DD-r²SCAN's and HISS's rest on an extended curve."}, {"member": "C_As–Cu_Ga", "note": "Its own record has further notes. HSE06's is 0.2 to 0.4, by where the extension begins. DD-r²SCAN's and r²SCAN's rest on an extended curve."}, {"member": "C_As–Ga_As", "note": "Its own record has further notes. HSE06's is not found, as the level stops moving."}]}]}